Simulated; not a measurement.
{"formula": "Zr2GeSi", "space_group": "Amm2", "property": "relaxed structure and formation energy", "method": {"name": "r²SCAN", "program": "dft", "known_error": "On alloys and other crystals with few anions or none in our tests, it missed measured formation enthalpies by 0.05 eV per atom and volumes by 1.5% on average. Its competing phases and elements may have used any of our builds. Put on one zero, their energies agreed within 0.13 meV per atom in nine of ten, but about one magnetic run in fifty ended in another state."}, "notes": ["A learned potential took the relaxation's first steps, and DFT finished it. No distortion of lower symmetry was looked for, except any that an order of spins or orbitals brings, so the crystal may be unstable against one.", "The hull is built from a list of measured and predicted phases of these elements, in the same method. Most of those were relaxed by a learned potential and then loosely by DFT, which in a few left the potential's cell as it was.", "In our tests the cohesive energies of 22 transition metals missed by 0.4 eV per atom on average, and a compound carries its elements' errors in proportion.", "The states at the Fermi level are averaged over about 0.1 eV.", "A label such as Zr1 counts that element's sites, in the structure's order.", "The formation energy is relative to ω-Zr (lower in r²SCAN than its usual form), diamond Ge and diamond Si."], "caution": "Some of these results are doubtful; see the notes after them.", "structure": {"cell": {"a": 3.805, "b": 3.801, "c": 10.041}, "sites": [["Zr", "2a", 0, 0, 0], ["Zr", "2b", 0.5, 0, 0.2891], ["Ge", "2a", 0, 0, 0.725], ["Si", "2b", 0.5, 0, 0.56]], "relaxed_in": "r²SCAN", "before_relaxation": {"source": "a calculated one from the Alexandria database", "space_group": "Amm2", "cell": {"a": 3.817, "b": 3.819, "c": 10.078}, "sites": [["Zr", "2a", 0, 0, 0], ["Zr", "2b", 0.5, 0, 0.2885], ["Ge", "2a", 0, 0, 0.7253], ["Si", "2b", 0.5, 0, 0.5588]]}}, "values": {"formation_energy_eV_per_atom": -0.912, "energy_above_hull_meV_per_atom": 17, "cohesive_energy_eV_per_atom": 5.89, "band_gap_eV": 0.0, "states_at_fermi_level_per_eV_per_atom": 0.23, "unenhanced_sommerfeld_coefficient_mJ_per_K2_per_mol_of_atoms": 0.55, "density_g_per_cm3": 6.48, "volume_Å3_per_atom": 18.15, "magnetic_order": "none", "dimensions_of_bonding": 3, "is_polar": true, "nearest_neighbours_Å": {"Ge–Si": 2.52, "Zr–Si": 2.72}, "neighbours": {"Zr1": "4 Si at 2.76 Å, 3 Ge (1 at 2.76 and 2 at 2.95 Å) and 6 Zr (4 at 3.42 and 2 at 3.47 Å)", "Zr2": "3 Si (1 at 2.72 and 2 at 2.98 Å), 4 Ge at 2.76 Å and 6 Zr (4 at 3.42 and 2 at 3.47 Å)", "Ge": "2 Si at 2.52 Å and 7 Zr (5 at 2.76 and 2 at 2.95 Å)", "Si": "2 Ge at 2.52 Å and 7 Zr (1 at 2.72, 4 at 2.76 and 2 at 2.98 Å)"}, "shortest_distances_of_other_pairs_Å": {"Ge–Ge": 3.8, "Si–Si": 3.8}, "lowest_mixture_of_other_formulas": [{"formula": "ZrGe", "space_group": "Pnma", "share_of_atoms": 0.5, "formation_energy_eV_per_atom": -0.875, "structure_is_from": "the Materials Project"}, {"formula": "ZrSi", "space_group": "Cmcm", "share_of_atoms": 0.5, "formation_energy_eV_per_atom": -0.98, "structure_is_from": "the Materials Project"}], "energy_above_that_mixture_meV_per_atom": 16}, "notes_on_the_results": {"notes": ["The crystal lies 17 meV per atom above another structure of this formula, one from OQMD in space group P2_1/m. That structure has a formation energy of −0.929 eV per atom and 18.2 Å³ per atom, and is listed with 8 atoms in its primitive cell. On its own mesh of k-points, that structure's gap is zero in r²SCAN.", "No lower state came from starting with parallel spins.", "Its electrons could fill whole bands, but these overlap the next by at least 0.90 eV."]}, "run_times": {"relaxation_and_ground_state": ["The learned potential PET-MAD, first guess at the structure, which DFT may not use (4 atoms): 12 s on 4 vCPUs (Intel Xeon).", "r²SCAN single point, 4 runs (4 atoms): from 7 s (480 k-points, light settings) to 13 s (480 k-points, spin-polarised, light settings) on 4 vCPUs (Intel Xeon), summing to 42 s.", "r²SCAN relaxation (4 atoms, 512 k-points, 5 steps): 17 s on 4 vCPUs (Intel Xeon).", "r²SCAN relaxation (4 atoms, 2,880 k-points, 5 steps): 25 s on 16 vCPUs (Intel Xeon).", "r²SCAN single point with band energies (4 atoms, 560 k-points, bands at 491 k-points): 17 s on 4 vCPUs (Intel Xeon).", "Together these used 13 vCPU-minutes."]}}